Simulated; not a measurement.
{"material": "amorphous SiO₂/largely crystalline HfO₂ with an oxide layer of 75% Dy and 25% Cs", "family": "dipole layers between amorphous silica and largely crystalline hafnia", "design": {"dopant": "Dy", "codopant": "Cs", "share": 25}, "added_cations_1e14_per_cm2": {"Cs": 1.81, "Dy": 5.44}, "method": "Learned potentials made this structure. NEP89 quenched the two films, and PET-MAD relaxed them, and then, with every mass set to 25 u, melted the middle of the stack at 5000 K, held it at 3200 K for 4.5 ps, cooled it to 1400 K in 9 ps and then to 100 K, and relaxed it. r²SCAN in our DFT code at 500 eV (PAW, Γ point, dipole correction) then relaxed it for up to 12 steps, towards 0.12 eV/Å. Atoms tagged 0 stayed where the potentials put them, and those tagged 2 moved as one body. The undoped stacks' and crystalline oxides' values were calculated beforehand in our DFT code, with the same PAW files. A threshold shift is the vacuum step of a blank, which is the same stack with a layer of HfO₂, less this stack's. The learned potential is poor for open 4f shells, so it melted Y in place of Dy, and only the DFT relaxation tells the two apart. There Dy is trivalent, with its 4f electrons held in the core, so their levels are left out of the gap.", "check_against_measurements": "This method missed its check: for six elements, differences between mean shifts were 0.32 V off, where 0.25 was allowed and predicting no change gives 0.44. That supports a large change's direction, and not its size. The other quantities are unchecked. No measured shift was compared for Cs. Measured with Dy alone, in other stacks: about −0.25 V from a 1 nm cap, of which an unknown share reached the interface (Van Elshocht et al., Journal of Vacuum Science and Technology B 27, 209, 2009).", "limits": "There is no silicon channel, gate metal or fixed charge, and the layer was put at the interface by hand. The potentials have no explicit long-range electrostatics. PET-MAD's energies favour large dipoles more than r²SCAN's do, so it probably exaggerates differences between layers. The slab's free faces can set its gap. The melt's height is fixed by an assumed volume for each oxide, which the added thickness mostly repeats.", "note": "This is one small glass. Its step scatters from glass to glass by 0.6 to 1.2 V, depending on the layer, so only the mean of many is a prediction. A state's shares are as our DFT code divides it among the atoms, and another division would give other shares.", "caution": "Some of these results are doubtful; see the notes after them.", "zero_of_the_shifts": "The blank only adds HfO₂ to HfO₂, which should shift nothing, yet its vacuum step lies 0.26 ± 0.05 V from that of the stack with no layer, for an unknown cause. So the zero of these shifts is unsure by about that much, and those from the blank were mostly more negative than the measured ones.", "threshold_shift_of_all_cells_V": {"mean": -0.76, "standard_error": 0.079, "cells": 125, "mean_from_the_stack_with_no_layer": -0.489}, "r2SCAN": {"vacuum_step_hafnia_less_silica_eV": -1.347, "slab_gap_eV": 4.129, "highest_filled_state_shares": {"Si": 0.02, "O": 0.95, "Hf": 0.0, "Cs": 0.0, "Dy": 0.02}, "lowest_empty_state_shares": {"Si": 0.0, "O": 0.39, "Hf": 0.61, "Cs": 0.0, "Dy": 0.0}, "threshold_shift_V": -0.279, "largest_force_left_eV_per_angstrom": 0.102, "dopants": {"Cs": {"effective_coordination_number": 8.23, "oxygen_bond_angstrom": 3.222, "share_of_its_oxygens_on_Si": 0.5, "share_of_its_oxygens_on_Hf": 0.5}, "Dy": {"effective_coordination_number": 5.23, "oxygen_bond_angstrom": 2.249, "share_of_its_oxygens_on_Si": 0.44, "share_of_its_oxygens_on_Hf": 0.68}}, "Si_O_Si_bridges": 42, "oxygens_on_one_Si": 12, "O_O_bonds": 0}, "structure_from_the_learned_potentials": {"cell_angstrom": [10.5, 10.5, 30.0], "elements": "Si Si O O Si O O Si O Si Si Si O O O O Si Si O O O O Si O O O O O Si O Si O O O O O Si O Si O Si O O O O O O O O O Si O Si Si Si Si O Si O O O O O Si Si O O O O O O Si O O O O O O Hf O O O O O Hf O O Hf O Hf O O Hf O O O Hf Hf O Hf Hf O O Hf O O O O Hf Hf O Hf Hf Hf O O O O Hf O O O O O O O Hf O Hf Hf O O Hf O O O O Hf Hf Hf O Hf O O O Cs O Cs Dy Dy O Dy O O Dy O Dy O O Dy O O", "tags": "100111101110010111010010101001011010100111000111111010001110000100111010112212212112222221111121121222211212222121211112221111112122212121211122111111111111111111", "positions_angstrom": [[10.256, 10.057, 13.973], [10.06, 7.42, 6.489], [2.42, 7.739, 7.628], [3.77, 8.075, 9.923], [8.64, 2.301, 11.452], [0.813, 3.327, 9.801], [6.304, 4.775, 10.818], [6.4, 3.985, 7.036], [5.564, 10.459, 10.926], [3.415, 2.749, 13.047], [7.128, 3.182, 16.671], [7.18, 6.887, 6.183], [9.618, 8.591, 7.541], [3.992, 1.278, 12.688], [2.889, 2.609, 8.552], [0.812, 9.346, 9.972], [1.117, 2.407, 11.12], [7.629, 4.672, 9.827], [6.654, 5.325, 6.093], [10.198, 1.981, 11.739], [2.307, 5.9, 5.832], [6.117, 7.909, 5.452], [4.811, 4.88, 11.417], [0.992, 3.598, 7.026], [3.945, 4.265, 10.222], [8.722, 7.001, 5.623], [9.798, 5.288, 12.33], [6.251, 1.048, 8.6], [8.091, 9.01, 7.906], [4.53, 3.908, 12.709], [3.432, 8.661, 8.478], [1.96, 1.07, 10.688], [7.953, 2.68, 12.85], [0.709, 1.144, 8.473], [7.896, 1.033, 10.805], [4.889, 4.062, 7.605], [8.927, 6.475, 11.679], [2.571, 5.163, 8.306], [4.986, 8.916, 6.077], [1.909, 7.664, 11.71], [1.572, 0.148, 9.41], [9.781, 7.829, 11.425], [0.806, 8.001, 5.585], [0.138, 6.085, 7.25], [6.625, 2.439, 6.454], [5.86, 10.322, 13.67], [0.399, 0.927, 14.57], [7.79, 6.78, 12.836], [8.524, 3.461, 10.362], [8.367, 6.069, 10.171], [3.518, 7.775, 11.471], [2.778, 10.134, 8.471], [0.627, 8.67, 11.433], [1.266, 2.675, 8.361], [3.678, 4.028, 8.672], [6.469, 0.862, 6.975], [4.274, 6.374, 11.845], [4.882, 10.406, 12.414], [10.067, 3.843, 15.243], [7.447, 4.266, 8.235], [7.717, 10.283, 6.919], [4.834, 8.659, 7.684], [3.55, 8.438, 5.391], [6.812, 0.249, 9.926], [1.484, 5.181, 7.08], [7.299, 7.582, 7.669], [2.033, 3.106, 12.26], [7.64, 9.449, 9.396], [6.889, 3.472, 15.105], [5.354, 0.035, 6.05], [3.991, 9.023, 12.396], [2.321, 7.546, 6.013], [5.129, 9.39, 18.564], [6.742, 8.142, 16.464], [3.72, 4.381, 24.558], [6.165, 7.875, 24.606], [7.822, 0.814, 21.074], [6.485, 6.123, 22.794], [7.602, 0.875, 23.074], [2.949, 2.883, 14.632], [3.764, 6.12, 22.598], [7.688, 9.667, 18.779], [2.385, 9.478, 18.934], [9.018, 9.623, 22.597], [7.602, 4.374, 23.08], [8.972, 7.876, 24.555], [3.718, 0.876, 24.549], [2.353, 7.872, 23.075], [6.16, 0.871, 24.599], [1.022, 2.548, 15.454], [5.117, 0.937, 20.095], [10.006, 0.633, 19.836], [8.826, 9.636, 20.452], [4.866, 1.083, 17.049], [8.966, 0.877, 24.55], [8.814, 6.264, 15.399], [1.421, 7.656, 19.047], [10.266, 6.123, 24.183], [0.242, 5.746, 19.435], [2.353, 4.374, 23.08], [5.018, 9.621, 24.177], [6.484, 2.625, 22.791], [1.238, 9.624, 22.796], [6.83, 4.622, 19.047], [5.547, 6.188, 18.796], [6.164, 4.37, 24.609], [2.841, 6.13, 18.95], [9.012, 2.628, 22.597], [5.015, 6.122, 24.185], [2.35, 0.875, 23.078], [3.763, 2.631, 22.599], [9.154, 6.394, 20.491], [7.605, 7.873, 23.079], [4.135, 2.613, 20.619], [1.234, 6.123, 22.788], [5.752, 3.665, 17.478], [8.113, 6.373, 18.764], [7.833, 7.866, 20.988], [8.948, 2.403, 20.386], [8.97, 4.381, 24.555], [3.766, 9.621, 22.593], [1.233, 2.624, 22.788], [3.084, 2.774, 18.927], [2.614, 7.815, 20.944], [2.675, 4.342, 20.967], [0.23, 3.029, 19.562], [1.689, 4.364, 19.117], [5.125, 7.942, 20.656], [10.265, 9.623, 24.184], [4.18, 6.212, 20.469], [0.915, 7.871, 24.605], [0.909, 0.875, 24.607], [5.015, 2.624, 24.184], [5.292, 4.284, 20.459], [0.913, 4.371, 24.606], [8.182, 4.471, 20.741], [3.722, 7.874, 24.548], [3.939, 9.532, 20.345], [10.264, 2.624, 24.182], [6.544, 7.942, 18.35], [10.259, 8.18, 20.139], [6.26, 0.704, 18.387], [6.489, 9.622, 22.786], [9.012, 6.125, 22.597], [1.557, 4.174, 17.076], [3.402, 9.318, 15.975], [1.794, 1.496, 16.924], [1.502, 6.264, 14.245], [3.778, 2.826, 16.84], [8.095, 8.12, 14.683], [8.194, 4.133, 17.443], [8.452, 4.695, 13.945], [0.774, 7.29, 17.28], [2.677, 0.919, 20.947], [7.238, 1.294, 14.4], [0.575, 9.803, 12.568], [1.468, 1.033, 19.048], [7.438, 1.567, 16.706], [10.264, 8.689, 14.806], [9.928, 5.534, 17.008], [7.318, 2.466, 19.233], [8.644, 10.299, 13.826]]}, "structure_after_r2SCAN": {"cell_angstrom": [10.5, 10.5, 30.0], "elements": "Si Si O O Si O O Si O Si Si Si O O O O Si Si O O O O Si O O O O O Si O Si O O O O O Si O Si O Si O O O O O O O O O Si O Si Si Si Si O Si O O O O O Si Si O O O O O O Si O O O O O O Hf O O O O O Hf O O Hf O Hf O O Hf O O O Hf Hf O Hf Hf O O Hf O O O O Hf Hf O Hf Hf Hf O O O O Hf O O O O O O O Hf O Hf Hf O O Hf O O O O Hf Hf Hf O Hf O O O Cs O Cs Dy Dy O Dy O O Dy O Dy O O Dy O O", "tags": "100111101110010111010010101001011010100111000111111010001110000100111010112212212112222221111121121222211212222121211112221111112122212121211122111111111111111111", "positions_angstrom": [[10.539, 9.889, 14.088], [10.06, 7.42, 6.489], [2.42, 7.739, 7.628], [3.796, 8.052, 9.904], [8.657, 2.196, 11.489], [0.84, 3.322, 9.818], [6.321, 4.851, 10.733], [6.4, 3.985, 7.036], [5.575, 10.358, 10.84], [3.566, 2.683, 12.967], [7.792, 2.845, 16.746], [7.18, 6.887, 6.183], [9.618, 8.591, 7.541], [4.095, 1.239, 12.518], [2.889, 2.609, 8.552], [0.807, 9.321, 9.989], [1.159, 2.397, 11.136], [7.674, 4.63, 9.83], [6.654, 5.325, 6.093], [10.24, 1.956, 11.741], [2.307, 5.9, 5.832], [6.117, 7.909, 5.452], [4.859, 4.889, 11.375], [0.992, 3.598, 7.026], [3.949, 4.269, 10.217], [8.722, 7.001, 5.623], [10.088, 5.074, 12.283], [6.251, 1.048, 8.6], [8.091, 9.01, 7.906], [4.63, 3.89, 12.65], [3.432, 8.661, 8.478], [1.974, 1.055, 10.675], [8.039, 2.489, 12.934], [0.709, 1.144, 8.473], [7.929, 0.924, 10.833], [4.889, 4.062, 7.605], [9.144, 6.259, 11.735], [2.571, 5.163, 8.306], [4.986, 8.916, 6.077], [1.962, 7.624, 11.694], [1.559, 0.131, 9.412], [9.87, 7.706, 11.537], [0.806, 8.001, 5.585], [0.138, 6.085, 7.25], [6.625, 2.439, 6.454], [5.955, 10.279, 13.57], [0.739, 0.703, 14.733], [8.071, 6.435, 12.976], [8.436, 3.349, 10.402], [8.541, 5.936, 10.225], [3.557, 7.76, 11.45], [2.778, 10.134, 8.471], [0.67, 8.622, 11.455], [1.266, 2.675, 8.361], [3.678, 4.028, 8.672], [6.469, 0.862, 6.975], [4.323, 6.368, 11.838], [4.955, 10.356, 12.342], [10.623, 3.61, 15.221], [7.447, 4.266, 8.235], [7.717, 10.283, 6.919], [4.834, 8.659, 7.684], [3.55, 8.438, 5.391], [6.834, 0.218, 9.904], [1.484, 5.181, 7.08], [7.299, 7.582, 7.669], [2.125, 3.04, 12.29], [7.664, 9.423, 9.39], [7.286, 3.215, 15.266], [5.354, 0.035, 6.05], [4.036, 8.992, 12.386], [2.321, 7.546, 6.013], [5.856, 9.167, 18.471], [7.308, 7.776, 16.565], [4.633, 4.035, 24.526], [7.078, 7.53, 24.573], [8.696, 0.459, 21.054], [7.398, 5.778, 22.761], [8.515, 0.53, 23.041], [3.313, 2.708, 14.595], [4.677, 5.774, 22.565], [8.419, 9.346, 18.777], [3.167, 9.136, 18.913], [9.932, 9.277, 22.564], [8.516, 4.029, 23.047], [9.886, 7.53, 24.522], [4.632, 0.53, 24.516], [3.266, 7.527, 23.043], [7.073, 0.525, 24.566], [1.53, 2.287, 15.573], [5.963, 0.685, 19.952], [10.809, 0.268, 19.695], [9.648, 9.3, 20.396], [5.814, 0.689, 16.609], [9.88, 0.532, 24.518], [9.426, 5.988, 15.415], [2.21, 7.306, 19.004], [11.18, 5.777, 24.15], [1.035, 5.404, 19.395], [3.267, 4.029, 23.047], [5.931, 9.275, 24.145], [7.397, 2.28, 22.759], [2.152, 9.278, 22.763], [7.642, 4.239, 19.122], [6.316, 5.747, 18.758], [7.077, 4.025, 24.577], [3.624, 5.773, 18.887], [9.925, 2.283, 22.565], [5.929, 5.776, 24.153], [3.263, 0.53, 23.046], [4.676, 2.286, 22.566], [9.975, 6.061, 20.466], [8.518, 7.527, 23.047], [4.934, 2.301, 20.542], [2.148, 5.777, 22.756], [6.46, 3.05, 17.739], [8.88, 6.049, 18.784], [8.661, 7.54, 20.958], [9.825, 2.034, 20.384], [9.884, 4.035, 24.523], [4.68, 9.275, 22.56], [2.146, 2.278, 22.756], [3.889, 2.457, 18.807], [3.506, 7.467, 20.896], [3.52, 4.01, 20.91], [1.117, 2.655, 19.648], [2.468, 4.016, 19.064], [5.982, 7.609, 20.421], [11.179, 9.277, 24.152], [4.974, 5.847, 20.404], [1.828, 7.525, 24.573], [1.822, 0.53, 24.574], [5.928, 2.278, 24.152], [6.128, 3.94, 20.532], [1.827, 4.026, 24.573], [9.029, 4.127, 20.75], [4.636, 7.528, 24.515], [4.744, 9.225, 20.259], [11.178, 2.278, 24.15], [7.218, 7.596, 18.479], [11.088, 7.831, 20.133], [7.076, 0.387, 18.254], [7.402, 9.276, 22.753], [9.926, 5.78, 22.564], [2.045, 3.801, 17.089], [4.12, 8.87, 15.887], [2.629, 1.147, 16.86], [1.896, 6.031, 14.143], [4.537, 2.337, 16.679], [8.561, 7.784, 14.762], [8.826, 3.893, 17.399], [8.924, 4.394, 14.024], [1.526, 6.987, 17.251], [3.549, 0.577, 20.881], [7.418, 1.016, 14.51], [0.646, 9.779, 12.564], [2.283, 0.696, 18.984], [8.293, 1.289, 16.692], [10.699, 8.462, 14.797], [10.59, 5.266, 17.005], [8.257, 2.114, 19.215], [8.903, 10.053, 14.075]]}, "notes_on_the_results": {"known_limit": "Where our DFT code holds a lanthanide's 4f shell in the core, it uses pslibrary's PAW files with an added f projector. That projector was set by agreement with VASP, so a repeat in VASP isn't wholly independent. "}, "run_times": ["melt and quench of 2 cells with the learned potential PET-MAD, 64 runs (162 atoms): 1,912 to 5,877 s each on 4 vCPUs (AMD EPYC, Intel Xeon).", "r²SCAN relaxation in our DFT code, 126 runs (162 atoms): 134 to 1,678 s each on 16 vCPUs (AMD EPYC, Intel Xeon).", "HSE06 single point in our DFT code, 4 runs (162 atoms): 499 to 772 s each on 16 vCPUs (AMD EPYC)."]}